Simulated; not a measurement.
{"formula": "Sr4Y2Cu4Fe2O15", "space_group": "Fmmm", "property": "altermagnetism and spin splitting", "method": {"name": "r²SCAN+U (U = 3 eV on Cu and 2.5 eV on Fe)", "program": "dft", "known_error": "Its classing of a given order agreed with a second analysis for all 137 antiferromagnets in our tests, so it is as sure as the calculated order and structure."}, "notes": ["These values belong to the calculated collinear order, which may well not be the real one, and another order would have others.", "In the calculated order, spins are opposed in all of the Cu–Cu pairs at 3.27 Å and in all of the Fe–Fe pairs at 3.72 Å. The real crystal's pattern can be another.", "The remaining notes are on the crystal's structure and ground state.", "In our tests on ten oxides and oxychlorides of divalent Cu, the gap in r²SCAN with a U missed measured ones by 0.4 eV on average, and was from 1.0 too narrow to 0.4 too wide.", "r²SCAN+U can choose the wrong magnetic order, or give one to a crystal that really has none.", "Where Cu is beyond divalent, the gap and the moments can be false: r²SCAN with a U gave both to LaCuO₃, whose films are paramagnetic metals (Wang et al., arXiv:2504.07369, 2025)."], "structure": {"cell": {"a": 7.678, "b": 7.689, "c": 22.351}, "sites": [["Sr", "16m", 0, 0.2422, 0.0925], ["Y", "8c", 0, 0.25, 0.25], ["Cu", "16n", 0.2479, 0, 0.3232], ["Fe", "8g", 0.2421, 0, 0], ["O", "4a", 0, 0, 0], ["O", "8e", 0.25, 0.25, 0], ["O", "8i", 0, 0, 0.18], ["O", "8i", 0, 0, 0.309], ["O", "16j", 0.25, 0.25, 0.1857], ["O", "16n", 0.2143, 0, 0.4206]], "relaxed_in": "r²SCAN+U (U = 3 eV on Cu and 2.5 eV on Fe)", "starting_structure": "a calculated one from the Materials Project"}, "values": {"is_altermagnet": false, "largest_spin_moment_within_a_sphere_μB": 3.14, "best_other_order_less_best_altermagnet_meV_per_magnetic_atom": -6.2}, "ground_state": {"method": "r²SCAN+U", "program": "dft", "energy_above_hull_meV_per_atom": 36, "magnetic_order": "antiferromagnetic"}, "notes_on_the_results": {"notes": ["It isn't an altermagnet, since an inversion takes one spin's atoms to the other's, which makes the two spins' bands the same at every k-point. Of the orders that were searched, the best altermagnet lies 6.2 meV per Cu or Fe atom higher."]}}